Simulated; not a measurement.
{"formula": "Ba4BiO6", "space_group": "R-3c", "property": "vacancy", "of": {"defect": "Ba vacancy", "charge": 0}, "method": {"name": "r²SCAN supercell, relaxed in a fixed cell", "program": "dft", "known_error": "In 25 pure metals the vacancy's energy was 0.3 eV from the measured one on average and up to 1.1 eV off; no alloy or metallic compound was checked, and of magnetic compounds only two oxides, whose O vacancies were 0.3 and 0.9 eV too high."}, "notes": ["An element's sites are numbered in the order in which the structure lists them.", "The values leave out spin–orbit coupling.", "The remaining notes are on the crystal's structure and ground state.", "Without a U, r²SCAN can turn an insulating oxide or halide with moments into a metal.", "r²SCAN can give a metal moments that are too large, or that the real one lacks, and can choose the wrong order."], "caution": "The crystal's structure or ground state is in some doubt; see the notes after the results.", "structure": {"cell": {"a": 10.596, "c": 12.969}, "sites": [["Ba", "6a", 0, 0, 0.25], ["Ba", "18e", 0.3596, 0, 0.25], ["Bi", "6b", 0, 0, 0], ["O", "36f", 0.0271, 0.1874, 0.3974]], "relaxed_in": "r²SCAN", "starting_structure": "a calculated one from the Alexandria database"}, "values": {"formation_energy_with_its_atom_put_in_its_element_eV": null, "element_as": null, "change_of_net_moment_muB": null}, "ground_state": {"method": "r²SCAN", "program": "dft", "energy_above_hull_meV_per_atom": 36, "magnetic_order": "ferromagnetic", "kind_of_order_is_decided_in_this_method": false}, "notes_on_the_results": {"notes": ["Its energy isn't settled. The crystal itself has a lower form, into which the defect lets it relax. With the atom put back, the supercell of 66 atoms relaxes to 11 meV per atom under the crystal, or 0.75 eV in all. There O has moved furthest, by 0.17 Å, and to within 0.1 Å the space group is P321. In a supercell of 66 atoms that repeats every 10.6 Å, the calculation gave 3.88 eV for the vacancy on Ba1, against bcc Ba (space group Im-3m). The vacancy is set against the supercell relaxed without it, which lies 0.75 eV under the undistorted crystal. The cell's net moment changed by −2.00 μB. A lone vacancy's energy in this crystal may be very different, so nothing here counts as a value. A learned potential (PET-OMat) finds the crystal itself ready to distort, as DFT does, so DFT started from the undistorted crystal. Other minima weren't looked for, and one may be lower.", "The remaining notes are on the crystal's structure and ground state.", "The magnetic order is undecided, since a rougher run with opposed spins, which are slight within the atomic spheres, ended near or below parallel spins and wasn't followed up.", "The ground state's Fermi level lies about 0.7 eV above a gap of about 0.8 eV, with 2 electrons between them for every 22 atoms, and about 0.6 eV below a gap of about 1.3 eV, with 2 holes between them for every 22 atoms.", "By the formula's charges, its Bi has a partly filled s shell, so in the real crystal those ions may split into two valences, and have no moments. In our tests the lowest forms of BaBiO₃, SrBiO₃ and BiO₂ had two Bi sites and no moments."]}, "run_times": {"this_property": ["The learned potential PET-OMat, relaxations of a supercell with a vacancy (65 atoms, 2 defect positions): 51 s on 16 vCPUs (AMD EPYC).", "r²SCAN relaxation in a fixed cell, 4 runs (18 k-points, spin-polarised): from 79 s (65 atoms, 8 steps) to 4.2 min (65 atoms, 12 steps) on 16 vCPUs (AMD EPYC), summing to 13 min.", "r²SCAN single point, 3 runs (spin-polarised): from 33 s (22 atoms, 432 k-points) to 4.0 min (65 atoms, 144 k-points) on 16 vCPUs (AMD EPYC), summing to 7.1 min.", "r²SCAN single point (22 atoms, 54 k-points, spin-polarised): 30 s on 4 vCPUs (AMD EPYC).", "Together these used 5.5 vCPU-hours.", "Its runs, timed or not, include those on the perfect crystal, but not any shared ones behind its element's energy."]}}